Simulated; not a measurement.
{"property": "capture of carriers at a defect's level", "host": "bixbyite In₂O₃", "formula": "In2O3", "space_group": "Ia-3", "defect": "an interstitial F next to an interstitial H", "symbol": "F_i–H_i", "level": "(+1/0)", "series": ["Capture at the levels of F_i–H_i in bixbyite In₂O₃", "Capture at the (+1/0) level of F_i in bixbyite In₂O₃, alone and with a neighbouring defect", "Capture at the (+1/0) level of H_i in bixbyite In₂O₃, alone and with a neighbouring defect"], "method": "Every value is calculated by DFT, and not measured, in our plane-wave PAW DFT code. Each is under its method's name: the screened hybrid HSE06; DD-r²SCAN, which is r²SCAN with a share of 1/ε∞ = 0.232 of unscreened exact exchange; the middle-range hybrid HISS; or plain r²SCAN, whose gap is too narrow. The cell has 160 sites, on r²SCAN's lattice, with one mean-value k-point and smooth cutoffs centred on 510 eV (HSE06 and HISS) and 570 eV (DD-r²SCAN and r²SCAN). Each charge's start came from a search of many sites, shapes and spins in r²SCAN and HSE06, on an earlier build. HSE06 relaxed those starts. To find two states that a downhill path joins, one charge's structure is then given the other charge and relaxed. Each method relaxed both states at those spins, and followed each along the line through the minima, with closed shells kept unpolarised. Lower electronic states were searched for at both minima's structures, and not at the other points. The points take a looser SCF tolerance than the default, which moved a test's energy by under 0.2 meV. Where the carrier leaves its orbital on the defect, the difference of the two curves is extended as a straight line. Levels have Kumagai and Oba's correction (Phys. Rev. B 89, 195205), and count from that method's own band edges. The ions beyond the cell are added, as a second vibration that a point charge displaces, to the relaxation energies, Huang–Rhys factors, light, barriers and cross-sections. Cross-sections follow Alkauskas, Yan and Van de Walle (Phys. Rev. B 90, 075202), on each method's anharmonic curves. All take HSE06's electron–phonon coupling with the bands within 26 meV of the edge, uncorrected for the cell's charge, and a point charge's Sommerfeld factor at HSE06's harmonic mean mass. That analysis is by our own code. There is no spin–orbit coupling, dispersion term, vibrational entropy or narrowing of the gap by vibrations.", "lab_check": {"result": "This kind missed most of the marks that were set before it was compared with measurements. Only its levels passed. The figures are HSE06's, mostly for Si, Ge and GaN, and no gate oxide or silicon nitride was checked.", "levels": "Passed in HSE06 and DD-r²SCAN, and missed in the other two. 55 of 57 were found, and missed by 0.13 eV on average (10% of the gap), and by up to 0.67. DD-r²SCAN's missed by 0.13, HISS's by 0.18 and r²SCAN's by 0.28. Differences within a host missed by 0.14 eV, which is 90% of their mean size, though those over 0.2 eV had the right sign in 93% of pairs. The only three in oxides (Ga₂O₃ and ZnO) were all about 0.4 eV too shallow (34 to 71% of their depth). HSE06's gaps of GaN and AlN are 8% too narrow, and the other hybrids' 5 to 16% too wide. Oxides' gaps may be further off.", "relaxation_energies": "Missed. 20 were too large by 0.17 eV on average (53% of the measured mean), as an offset and not a factor, and the other hybrids' were larger still. In GaN about 0.07 eV of that comes from how the measured ones are defined. Changes within a host were good to 28%, and those over 0.1 eV had the right sign in 96% of pairs. Ten phonon energies were 37% too low, largely as they leave out the ions beyond the cell.", "light": "Missed. All 16 energies were too low, by 0.45 eV on average (17%; DD-r²SCAN's missed by 12% and HISS's by 11%) and by up to 1.3 in ZnO, though changes over 0.2 eV within a host all had the right sign. Ten widths in GaN were within 11% on average, but their order was unreliable.", "cross_sections": "Missed badly. 30 of 44 got a value. The 16 that release under three times their relaxation energy were off by a median factor of 10, and by up to 10⁵. The other 14 were off by a median factor of about 6,000, and by up to 10¹⁰ or more, nearly all too low, as were all 7 at attractive centres.", "barriers": "Missed. The cross-sections' own had a value for only 11, which missed by 0.02 eV on average, or as much as their size. Of the 16 classical barriers on the curves, 8 were under 0.1 eV, and the rest were 0.12 to 2.3 eV. So a high barrier or a small cross-section here doesn't show that the real capture is slow."}, "known_error": "A random sample, of 69 levels of 25 defects, was repeated in HSE06 in a cell about twice as large, at one k-point. In gaps over 2 eV the levels moved by 0.3% of the gap on average, the relaxation energies by 1.5% of their mean and the barriers by 5% of theirs. In narrower gaps those were 1.3%, 7% and 27%, the last mostly in a few cases. Cross-sections typically moved under twofold, but at worst by over 10⁵ (in Ge). By the later, fuller set of those repeats, about one in nine distances between the minima, and one in seven Huang–Rhys factors, moved by 10% or more. Searching 26 crossings in all coordinates changed their barriers by about 20% of their mean, and lowered 5 by over 0.1 eV. In a small cell, VASP's HSE06 repeated 172 sums of the two relaxation energies to 0.3% of their mean in the wider gaps, and to 0.5% in the narrower. In one more it ended in another electronic state, and was 55% higher. A barrier that rests on an extended curve is rough. Searching 61 defects again, with three times the random moves, found a lower state at 7 of their 183 stable charges (4%).", "definitions": "Q is the mass-weighted distance along the straight line from the higher charge's minimum (x = 0) to the lower's (x = 1). A charge's relaxation energy is its energy at the other's structure above its own minimum. Its phonon energy is from the cell's curvature along Q about that minimum, and its Huang–Rhys factor counts the phonons in its relaxation. A barrier on the curves is the least classical energy at which the two states meet, with the carrier at its band's edge. Tunnelling or a crossing off the line can make a real activation energy far lower, and a repulsive centre's field adds to it. Marcus's is (released − λ)²/4λ, for the mean relaxation energy λ, where the two are within twofold. A capture is inverted if it releases more than the final charge's relaxation energy. Light's energies are vertical ones, between the level and that band's edge. They're given where they lie in the gap and both charges keep the carrier on the defect, and don't show that it glows. A width is at half height, for a Gaussian. It takes one vibration along the line for all those in the cell, and so is narrower than they would give wherever soft and stiff ones both take part. A cross-section is for direct capture by many phonons alone, into one final structure, and is the coefficient over √(3kT/m), with the density-of-states mass. It leaves out capture through excited or hydrogen-like states, other vibrations, Auger capture and light, so a real one can be far larger. The carrier is taken to be in its band, though many oxides trap holes by themselves. A host's atom between the sites, with an empty site beside it, has sometimes just swung aside by about 1 Å, with its bonds whole. A small v is a vacancy.", "notes_with_values_in_HSE06_unless_they_name_another_method": ["In this host HSE06 traps a hole with no defect, about 0.12 eV from its band's edge. So a defect binds one only by as much as its level is deeper than that.", "Some of these results are doubtful; see the notes after them."], "band_gap_eV": {"HSE06": 2.6, "DD-r²SCAN": 3.52, "HISS": 3.55, "r²SCAN": 1.67}, "level_above_valence_band_eV": {"HSE06": 0.3, "DD-r²SCAN": 0.76, "HISS": 0.66}, "distance_between_the_minima_u½Å": {"HSE06": 3.07, "DD-r²SCAN": 3.26, "HISS": 3.42}, "longest_move_of_an_atom_Å": {"HSE06": 0.16, "DD-r²SCAN": 0.19, "HISS": 0.2}, "part_of_each_relaxation_energy_from_ions_beyond_the_cell_eV": 0.22, "states": [{"charge": 1, "net_spin_μB": 1, "structure_in_HSE06": "One H lies between the sites, with 1 O at 0.98 Å. One F lies between the sites, with 3 In at 2.14 to 2.40 Å and 4 O at 2.44 to 2.71 Å. Those two atoms are 3.42 Å apart. Of the host's other atoms, these have drawn apart: O–In from 2.21 to 3.21 Å.", "relaxation_is_a_rough_one_from_an_extended_curve_in": "HSE06, DD-r²SCAN and HISS", "relaxation_energy_eV": {"HSE06": 0.77, "DD-r²SCAN": 0.83, "HISS": 0.99}, "phonon_energy_meV": {"HSE06": 22, "DD-r²SCAN": 23, "HISS": 25}, "Huang_Rhys_factor": {"HSE06": 28.0, "DD-r²SCAN": 29.0, "HISS": 34.0}}, {"charge": 0, "net_spin_μB": 0, "structure_in_HSE06": "One H lies between the sites, with 1 O at 0.97 Å. One F lies between the sites, with 3 In at 2.14 to 2.45 Å and 5 O at 2.46 to 2.72 Å. Those two atoms are 3.37 Å apart. Of the host's other atoms, these have drawn apart: O–In from 2.21 to 3.26 Å.", "relaxation_energy_eV": {"HSE06": 1.01, "DD-r²SCAN": 1.16, "HISS": 1.31}, "phonon_energy_meV": {"HSE06": 27, "DD-r²SCAN": 28, "HISS": 29}, "Huang_Rhys_factor": {"HSE06": 33.0, "DD-r²SCAN": 37.0, "HISS": 41.0}}], "electron_capture": {"reaction": "F_i–H_i(+1) + e⁻ → F_i–H_i(0)", "centre": "attractive", "energy_released_eV": {"HSE06": 2.31, "DD-r²SCAN": 2.76, "HISS": 2.89}, "Marcus's_barrier_eV": {"HSE06": 0.56, "DD-r²SCAN": 0.79, "HISS": 0.66}, "emitted_light_eV": {"HSE06": 1.3, "DD-r²SCAN": 1.61, "HISS": 1.58}, "its_width_at_0_K_eV": {"HSE06": 0.47, "DD-r²SCAN": 0.49, "HISS": 0.52}, "doubts_on_the_cross_section": "An attractive centre often captures much faster through its hydrogen-like states.", "direct_multiphonon_cross_section_at_300_K_cm²": {"HSE06": 6.8e-19, "DD-r²SCAN": 1.4e-20, "HISS": 3.7e-20}, "its_range_among_the_hybrids_in_decades": 1.7, "in_HSE06": {"coupling_eV_per_u½Å": 0.016, "coupling_taken_at": "F_i–H_i(+1)", "Sommerfeld_factor_at_300_K": 7.3, "coefficient_at_300_K_cm³_per_s": 1.7e-11, "cross_section_cm²": {"150 K": 3.2e-20, "450 K": 4.5e-18}, "its_activation_energy_near_300_K_eV": 0.13}}, "hole_capture": {"reaction": "F_i–H_i(0) + h⁺ → F_i–H_i(+1)", "centre": "neutral", "energy_released_eV": {"HSE06": 0.3, "DD-r²SCAN": 0.76, "HISS": 0.66}, "barrier_rests_on_an_extended_curve_in": "HSE06, DD-r²SCAN and HISS", "barrier_on_the_curves_eV": {"HSE06": 0.08, "DD-r²SCAN": 0.0, "HISS": 0.03}, "Marcus's_barrier_eV": {"HSE06": 0.1, "DD-r²SCAN": 0.01, "HISS": 0.05}, "absorbed_light_that_frees_the_carrier_eV": {"HSE06": 1.31, "DD-r²SCAN": 1.91, "HISS": 1.97}, "direct_multiphonon_cross_section_at_300_K_cm²": {"HSE06": 3.3e-16, "DD-r²SCAN": 8.4e-15, "HISS": 2.4e-15}, "its_range_among_the_hybrids_in_decades": 1.4, "in_HSE06": {"coupling_eV_per_u½Å": 0.011, "coupling_taken_at": "F_i–H_i(+1)", "Sommerfeld_factor_at_300_K": 1.0, "coefficient_at_300_K_cm³_per_s": 1.7e-09, "cross_section_cm²": {"150 K": 1.4e-16, "450 K": 4.9e-16}, "its_activation_energy_near_300_K_eV": 0.03}}, "agreement_between_methods": {"the_level_lies": {"in the gap's lower half": "HSE06, DD-r²SCAN and HISS"}, "the_lower_barrier_on_the_curves_is": {"the hole's": "HSE06, DD-r²SCAN and HISS"}, "the_electron's_capture_is": {"inverted": "HSE06, DD-r²SCAN and HISS"}, "the_hole's_capture_is": {"not inverted": "HSE06, DD-r²SCAN and HISS"}, "range_of_λ_among_the_hybrids_as_percent_of_its_mean": 25}, "atoms_in_HSE06": {"orbital_that_takes_the_carrier": "By Löwdin's projections at x = 0.5 and one k-point, which can make like atoms differ, it has 35% on O8 (mostly p), 28% on O4 (mostly p) and 12% on O9 (mostly p), and 21% on the half of the atoms that is furthest from the defect.", "bonds_and_near_distances_that_change_most_Å_from_+1_to_0": ["O4–O8 2.46 → 2.70", "In4–O4 2.397 → 2.276", "O8–In8 2.216 → 2.104", "O4–In1 2.208 → 2.107", "O7–In7 2.229 → 2.303", "In10–O8 2.262 → 2.191", "In9–O9 2.243 → 2.174"], "columns": "atom | place at x = 0, in Å from the defect's middle | move to x = 1, in Å | moments at x = 0 and 1, in μB | Bader charges likewise", "nearest_atoms": ["H1 | -1.03 1.33 -0.28 | -0.02 0.07 0.01 | 0.00 0.00 | 0.61 0.61", "F1 | 1.03 -1.33 0.28 | -0.14 0.05 0.02 | 0.02 0.00 | -0.80 -0.81", "O1 | -0.35 0.83 0.21 | -0.04 0.04 -0.02 | 0.00 0.00 | -1.29 -1.28", "O2 | -2.10 0.87 -1.81 | -0.02 0.00 -0.02 | 0.00 0.00 | -1.32 -1.32", "O3 | -2.10 2.84 0.44 | -0.01 0.00 -0.01 | 0.00 0.00 | -1.32 -1.33", "In1 | 1.97 -0.48 2.00 | -0.01 -0.04 -0.02 | 0.01 0.00 | 2.01 2.01", "In2 | -0.66 -0.89 -1.08 | -0.04 0.03 -0.01 | 0.00 0.00 | 2.02 2.03", "In3 | -0.72 1.94 2.00 | 0.00 0.00 0.01 | 0.00 0.00 | 1.98 1.98", "In4 | 2.14 -3.24 -0.67 | -0.01 0.05 0.05 | 0.00 0.00 | 2.02 2.01", "O4 | 3.29 -1.94 0.99 | -0.14 -0.02 0.02 | 0.35 0.00 | -1.10 -1.30", "O5 | 0.64 -2.43 -1.97 | -0.01 0.01 0.01 | 0.00 0.00 | -1.30 -1.30", "In5 | 1.45 1.84 -0.69 | 0.01 -0.01 0.01 | 0.00 0.00 | 1.98 1.98", "In6 | -3.65 1.83 -0.68 | -0.01 0.01 0.00 | 0.00 0.00 | 1.97 1.97", "O6 | 0.78 -1.95 2.91 | -0.05 0.00 0.02 | 0.02 0.00 | -1.30 -1.31", "O7 | 2.88 0.81 0.51 | 0.00 0.00 0.00 | 0.01 0.00 | -1.30 -1.31", "In7 | 4.33 -0.63 -0.38 | 0.05 -0.11 0.07 | 0.00 0.00 | 1.98 1.97", "O8 | 5.67 -2.28 0.46 | 0.10 -0.02 -0.01 | 0.46 0.00 | -1.05 -1.32", "In8 | 7.25 -3.29 -0.71 | 0.01 0.03 0.04 | 0.01 0.00 | 1.97 1.97", "In9 | 9.39 -3.26 1.87 | 0.04 0.01 -0.01 | 0.00 0.00 | 1.98 1.98", "In10 | 6.85 -1.02 1.93 | 0.05 -0.05 -0.06 | 0.00 0.00 | 1.98 1.97", "O9 | 8.33 -1.83 0.52 | 0.16 0.00 0.01 | 0.10 0.00 | -1.26 -1.32"]}, "curves_in_HSE06": {"columns": "x | Q in u½Å | the cell's energy in eV above its own minimum, of F_i–H_i(+1) | of F_i–H_i(0). Brackets mark a point that the curve leaves out, as one charge's electrons are changing their state there or before it, and a dash one that wasn't obtained.", "points": ["-2.05 | -6.28 | 2.611 | (6.106)", "-1.53 | -4.68 | 1.410 | (4.735)", "-1.02 | -3.13 | 0.612 | 3.153", "-0.52 | -1.61 | 0.156 | 1.815", "0.00 | 0.00 | 0.000 | 0.790", "0.25 | 0.77 | 0.032 | 0.447", "0.50 | 1.53 | 0.121 | 0.200", "0.75 | 2.30 | (0.250) | 0.050", "1.00 | 3.07 | (0.355) | 0.000", "1.42 | 4.35 | (0.497) | 0.143", "1.85 | 5.69 | (0.939) | 0.605", "2.29 | 7.03 | – | 1.407", "2.74 | 8.42 | – | 2.609"]}, "host_crystal": {"primitive_cell_Å": ["5.0785 5.0785 5.0785", "5.0785 -5.0785 -5.0785", "-5.0785 5.0785 -5.0785"], "supercell_matrix": [[-1, 1, 0], [-1, -1, -2], [-1, -2, -1]], "nearest_image_Å": 14.4, "means_over_directions_in_r²SCAN": {"optical_permittivity": 4.31, "static_permittivity": 10.5, "mean_longitudinal_optical_phonon_meV": 70}, "masses_of_one_band_and_valley_in_HSE06": {"electron": {"density_of_states": 0.22, "harmonic_mean": 0.22}, "hole": {"density_of_states": 5.0, "harmonic_mean": 4.4}}}, "notes_on_the_results": {"notes_with_values_in_HSE06_unless_they_name_another_method": ["In r²SCAN a carrier spread over the cell on relaxing, so there are no values.", "With no defect, this host traps two holes in HSE06 as an O–O bond, and this level is little deeper than that, if at all. "]}, "run_times": ["HSE06 relaxation and search for lower electronic states in our DFT code, 3 runs (162 atoms): 23 to 38 s each on one H100.", "HSE06 in our DFT code: both charges' relaxations, the points of both curves, and the searches for lower electronic states (162 atoms): 216 s on one H100.", "HSE06 relaxation of the perfect supercell, and band edges in the primitive cell, in our DFT code (160 atoms): 18 s on one H200.", "HSE06 electron–phonon couplings with the band edges in our DFT code (162 atoms): 170 s on one H100.", "DD-r²SCAN in our DFT code: both charges' relaxations, the points of both curves, and the searches for lower electronic states (162 atoms): 400 s on one H100.", "DD-r²SCAN relaxation of the perfect supercell, and band edges in the primitive cell, in our DFT code (160 atoms): 16 s on one H100.", "HISS in our DFT code: both charges' relaxations, the points of both curves, and the searches for lower electronic states (162 atoms): 327 s on one H100.", "HISS relaxation of the perfect supercell, and band edges in the primitive cell, in our DFT code (160 atoms): 38 s on one H200.", "r²SCAN in our DFT code: both charges' relaxations, the points of both curves, and the searches for lower electronic states (162 atoms): 1,120 s on 32 vCPUs (AMD EPYC 9755).", "r²SCAN relaxation of the perfect supercell, and band edges in the primitive cell, in our DFT code (160 atoms): 84 s on 32 vCPUs (Intel Xeon)."]}